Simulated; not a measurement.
{"formula": "Y3GaSe6", "space_group": "Cmc2_1", "property": "relaxed structure and formation energy", "method": {"name": "r²SCAN+rVV10", "program": "dft"}, "notes": ["A learned potential took the relaxation's first steps, and DFT finished it. No distortion of lower symmetry was looked for, except any that an order of spins or orbitals brings, so the crystal may be unstable against one.", "The hull is built from a list of measured and predicted phases of these elements, in the same method. Most of those were relaxed by a learned potential and then loosely by DFT, which in a few left the potential's cell as it was.", "In our tests the cohesive energies of 22 transition metals missed by 0.4 eV per atom on average, and a compound carries its elements' errors in proportion.", "A label such as Y1 counts that element's sites, in the structure's order.", "The formation energy is relative to hcp Y (ferromagnetic in r²SCAN+rVV10, unlike the real metal; the moments lower that metal by about 40 meV per Y atom), α-Ga and trigonal Se.", "Our list of phases has no other structure of this formula, so none was compared.", "The gap in r²SCAN+rVV10 is typically 20 to 30% too narrow, by our tests."], "structure": {"cell": {"a": 11.151, "b": 13.799, "c": 6.703}, "sites": [["Y", "4a", 0, 0.0963, 0], ["Y", "8b", 0.1834, 0.4019, 0.1003], ["Ga", "4a", 0, 0.2974, 0.6357], ["Se", "4a", 0, 0.2811, 0.281], ["Se", "4a", 0, 0.4597, 0.7826], ["Se", "8b", 0.1632, 0.0351, 0.2984], ["Se", "8b", 0.1677, 0.2321, 0.8171]], "relaxed_in": "r²SCAN+rVV10", "before_relaxation": {"source": "a calculated one from the Alexandria database", "space_group": "Cmc2_1", "cell": {"a": 11.226, "b": 13.974, "c": 6.779}, "sites": [["Y", "4a", 0, 0.0963, 0], ["Y", "8b", 0.1838, 0.402, 0.0998], ["Ga", "4a", 0, 0.2981, 0.6353], ["Se", "4a", 0, 0.2817, 0.2786], ["Se", "4a", 0, 0.4605, 0.7832], ["Se", "8b", 0.1629, 0.0336, 0.2983], ["Se", "8b", 0.1679, 0.2321, 0.8185]]}}, "values": {"formation_energy_eV_per_atom": -1.807, "energy_above_hull_meV_per_atom": 10, "cohesive_energy_eV_per_atom": 5.03, "band_gap_eV": 1.88, "gap_is_direct": false, "least_direct_gap_eV": 1.93, "density_g_per_cm3": 5.22, "volume_Å3_per_atom": 25.79, "magnetic_order": "none", "dimensions_of_bonding": 3, "is_polar": true, "nearest_neighbours_Å": {"Ga–Se": 2.39, "Y–Se": 2.79}, "neighbours": {"Y1 and Y2": "7 Se at 2.79 to 3.17 Å", "Ga": "4 Se (1 at 2.39, 2 at 2.41 and 1 at 2.45 Å) [GaSe₄ tetrahedron, angles 98 to 119°]", "Se1 and Se4": "1 Ga at 2.39 to 2.41 Å and 3 Y at 2.88 to 3.17 Å", "Se2": "1 Ga at 2.45 Å and 4 Y (2 at 3.05 and 2 at 3.06 Å)", "Se3": "4 Y at 2.79 to 2.90 Å"}, "shortest_distances_of_other_pairs_Å": {"Y–Ga": 3.7}, "lowest_mixture_of_other_formulas": [{"formula": "Y2Se3", "space_group": "Fddd", "share_of_atoms": 0.75, "formation_energy_eV_per_atom": -2.192, "structure_is_from": "the Materials Project"}, {"formula": "Ga2Se3", "space_group": "Cc", "share_of_atoms": 0.25, "formation_energy_eV_per_atom": -0.694, "structure_is_from": "the Materials Project"}], "energy_above_that_mixture_meV_per_atom": 10}, "notes_on_the_results": {"notes": ["Through its 7 Se, Y1 shares edges with 8 Y and 1 Ga, and corners with 2 Y and 1 Ga. Through its 7 Se, Y2 shares a face with 1 Y, edges with 5 Y and 1 Ga, and corners with 5 Y and 3 Ga. Through its 4 Se, Ga shares edges with 3 Y, and corners with 7 Y.", "The relaxed crystal is itself among the listed phases, one built by analogy with a form of Y₃GaS₆.", "No moments survive from a start with parallel spins.", "The band gap is indirect, from the zone-boundary point k = (0, 1, 0) to a point near k = (0, 0, 0.36). The least direct gap lies at the zone-boundary point k = (0, 1, 0). Here k is in the reciprocal axes of the conventional cell."], "on_the_method": {"known_error": "On compounds with a large volume per atom in our tests, it missed measured formation enthalpies by 0.06 eV per atom and volumes by 1.7% on average. Its competing phases and elements may have used any of our builds. Put on one zero, their energies agreed within 0.13 meV per atom in nine of ten, but about one magnetic run in fifty ended in another state."}}, "run_times": {"relaxation_and_ground_state": ["The learned potential PET-MAD, first guess at the structure, which DFT may not use (20 atoms): 11 s on 4 vCPUs (AMD EPYC).", "r²SCAN+rVV10 single point (20 atoms, 16 k-points, spin-polarised): 30 s on 4 vCPUs (Intel Xeon).", "r²SCAN+rVV10 single point (20 atoms, 90 k-points): 19 s on 16 vCPUs (AMD EPYC).", "r²SCAN+rVV10 relaxation (20 atoms, 16 k-points, 6 steps): 13 s on 16 vCPUs (AMD EPYC).", "r²SCAN+rVV10 single point with band energies, 2 runs (20 atoms, 16 k-points): 16 s (bands at 24 k-points) and 26 s (bands at 47 k-points) on 16 vCPUs (AMD EPYC).", "Together these used 22 vCPU-minutes."]}}